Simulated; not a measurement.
{"formula": "GdSeI", "space_group": "Pmmn", "property": "one free layer's structure and bands, and the energy to peel it off the crystal", "method": {"name": "r²SCAN+rVV10, with HSE06 for the gap that is marked so", "program": "dft", "known_error": "Layers with moments or a Hubbard U are all but untested against measurement, and in our tests of r²SCAN+rVV10 on others its exfoliation energies lay within the wide scatter of measurements for three crystals and 35% under the one measurement for a fourth, the gaps of 11 monolayers were on average a fifth narrower than tunnelling spectra give on a substrate (which itself narrows them), and the ionisation energies of three dichalcogenides were within 0.15 eV of the usual values on a substrate, so that with the narrow gaps their affinities came out 0.4 to 0.6 eV too large, while wide-gap BN's ionisation energy was 1.5 eV too small. Those tests were all without HSE06."}, "notes": ["The gap is called direct or indirect in the zone of the layer's magnetic cell.", "Here k is in the reciprocal vectors of the layer's cell.", "The layer's other figures leave out spin–orbit coupling.", "The free layer keeps the order of spins that it has within the crystal, and no other was tried.", "The shortest contact between the crystal's layers is I–I.", "The layer was relaxed with about 14 Å of vacuum between its images, keeping its symmetry, and wasn't tested for distortions or unstable vibrations. Its cell is converged to about 0.3% by its stress, with any steps made between relaxations in fixed cells.", "The space group and the ground state are the bulk crystal's, as are the sizes of the errors in the later notes, though their warnings about the method hold for the layer too.", "The remaining notes are on the crystal's structure and ground state.", "The gap in r²SCAN+rVV10 is typically 20 to 30% too narrow, by our tests.", "With spin–orbit coupling a gap in r²SCAN+rVV10 is usually too narrow, so it needn't be nearer the real one than the gap without.", "r²SCAN+rVV10 can choose the wrong magnetic order, or give one to a crystal that really has none."], "caution": "Some of these results are doubtful; see the notes after them.", "structure": {"free_layer": {"layer_group_in_its_standard_setting": "pmmn", "cell": {"a": 7.085, "b": 7.085, "gamma": 105.85}, "columns": ["element", "x", "y", "height_Å", "moment_within_its_sphere_μB"], "atoms": [["Gd", 0.25, 0.5, -1.174, -6.99], ["Gd", 0.75, 0.0, -1.174, 6.99], ["Gd", 0.25, 0.0, 1.174, -6.99], ["Gd", 0.75, 0.5, 1.174, 6.99], ["Se", 0.0, 0.75, -0.768, 0.0], ["Se", 0.5, 0.25, -0.768, 0.0], ["Se", 0.0, 0.25, 0.768, 0.0], ["Se", 0.5, 0.75, 0.768, 0.0], ["I", 0.0, 0.25, -3.368, 0.0], ["I", 0.5, 0.75, -3.368, 0.0], ["I", 0.0, 0.75, 3.368, 0.0], ["I", 0.5, 0.25, 3.368, 0.0]], "relaxed_in": "r²SCAN+rVV10"}, "bulk_crystal": {"origin_choice": 2, "cell": {"a": 4.282, "b": 5.677, "c": 8.869}, "sites": [["Gd", "2a", 0.25, 0.25, 0.1294], ["Se", "2b", 0.25, 0.75, 0.0891], ["I", "2b", 0.25, 0.75, 0.6245]], "relaxed_in": "r²SCAN+rVV10", "starting_structure": "a calculated one, made by putting other elements into a structure from the Materials Project or the Crystallography Open Database and relaxing it with the learned potential PET-OMat"}}, "values": {"exfoliation_energy_meV_per_Å2": 12.2, "exfoliation_energy_meV_per_atom": 50, "layer_band_gap_eV": 2.59, "layer_gap_is_direct": false, "layer_least_direct_gap_eV": 2.75, "layer_valence_top_at": "Γ", "layer_conduction_bottom_at": "a point near k = (0.37, 0.23)", "layer_band_gap_hse06_eV": 3.34, "layer_band_gap_with_spin_orbit_eV": 2.37, "layer_ionisation_energy_eV": 6.72, "layer_electron_affinity_eV": 4.12, "layer_magnetic_order": "antiferromagnetic", "layer_thickness_between_outermost_nuclei_Å": 6.74, "layer_strain_when_freed_percent": {"least": -0.4, "greatest": -0.3}, "layer_spacing_in_the_crystal_Å": 8.87, "shortest_contact_between_layers_Å": 4.19}, "ground_state": {"method": "r²SCAN+rVV10", "program": "dft", "energy_above_hull_meV_per_atom": 7, "magnetic_order": "antiferromagnetic"}, "notes_on_the_results": {"notes": ["Where the edges lie is less sure than the gap, since other valleys may come close.", "In HSE06, by the DFT code, at the same positions and without spin–orbit coupling, the layer's gap is 3.34 eV. The crystal's gap in HSE06 is 3.08 eV.", "In the DFT code's r²SCAN+rVV10, the layer's gap is 2.37 eV with spin–orbit coupling and 2.59 eV without. The run with the coupling was started with the spins along the layer's normal.", "The cell given is the layer's magnetic one, with 2 times the area of its chemical cell."]}, "run_times": {"this_property": ["r²SCAN+rVV10 single point (12 atoms, 48 k-points, spin-polarised): 21 s on 4 vCPUs (AMD EPYC 9R45).", "r²SCAN+rVV10 single point, 4 runs (12 atoms, spin-polarised): from 8 s (16 k-points, cell with vacuum) to 15 s (48 k-points) on 16 vCPUs (AMD EPYC), summing to 48 s.", "r²SCAN+rVV10 relaxation in a fixed cell, 5 runs (12 atoms, 16 k-points, spin-polarised, cell with vacuum): from 18 s to 25 s (both of those: 5 steps) on 16 vCPUs (AMD EPYC), summing to 1.8 min.", "r²SCAN+rVV10 single point with band energies, 9 runs (12 atoms, spin-polarised, cell with vacuum): from 21 s (9 k-points, bands at 15 k-points) to 57 s (16 k-points, bands at 63 k-points) on 16 vCPUs (AMD EPYC), summing to 4.4 min.", "HSE06 single point with band energies (12 atoms, 9 k-points, bands at 3 k-points, spin-polarised, cell with vacuum): 55 s on 32 vCPUs (Intel Xeon).", "HSE06 single point with band energies (12 atoms, 3×3×3 k-mesh, bands at 4 k-points, spin-polarised): 51 s on 16 vCPUs (AMD EPYC).", "r²SCAN+rVV10+SOC single point with band energies, 2 runs (12 atoms, 9 k-points, cell with vacuum): 44 s (with a search for the band edges over many further k-points) and 52 s (bands at 15 k-points) on 16 vCPUs (AMD EPYC).", "Together these used 3.0 vCPU-hours."]}}